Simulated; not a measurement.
{"formula": "Al2Si2O7", "space_group": "C2/c", "property": "point defect", "of": {"defect": "Nd on Al's site"}, "method": {"name": "HSE06 supercell at one k-point, with the atoms held where r²SCAN left them after a search in PBEsol, and corrected for its size, with the 4f electrons of Nd held in the core, as many as Nd³⁺ has", "program": "VASP 6.6.1, with our DFT code for the band gap and the permittivities, and pydefect 0.10.1 for the correction", "known_error": "This sort of defect wasn't checked systematically, but donors' levels deeper than 0.1 eV were 0.3 eV from measured ones on average, and anion vacancies' 0.5 eV; any level at which the 4f shell of Nd gains or loses an electron is missing, and so is any charge that needs one; it binds localised holes less deeply than our study in r²SCAN, by up to 2 eV in the widest gaps."}, "notes": ["Charges from +4 to −2 were calculated, in a supercell of 88 atoms whose images lie 9.5 Å apart. There, at one mean-value k-point, away from Γ, VASP relaxed 31 defect structures with PBEsol, and then, with r²SCAN, the best at each charge that the defect held. A relaxation stops, often at its first step in the second functional, once it is predicted to gain under 4 meV more in the first or 8 meV in the second, and that gain is counted. One that runs out of steps may have up to 50 meV left. The size correction (after Kumagai and Oba) uses a static permittivity of 5.7 to 7.1 by axis.", "The 4f electrons of Nd are held in the core, so any band edge, level or trapping that they would bring is left out.", "An electron that might trap itself beside it wasn't sought. Only the nearest neighbours are listed, so longer bonds may be left out.", "The remaining notes are on the crystal's structure and ground state.", "The gap in r²SCAN is typically 20 to 30% too narrow, by our tests."], "caution": "Some of these results are doubtful; see the notes after them.", "structure": {"cell": {"a": 6.91, "b": 7.656, "c": 9.4, "beta": 111.5}, "sites": [["Al", "8f", 0.1753, 0.0743, 0.4782], ["Si", "8f", 0.2386, 0.2533, 0.7953], ["O", "4e", 0, 0.6817, 0.25], ["O", "8f", 0.1078, 0.0901, 0.1055], ["O", "8f", 0.2144, 0.4209, 0.106], ["O", "8f", 0.2192, 0.2685, 0.366]], "relaxed_in": "r²SCAN", "starting_structure": "a calculated one from the Materials Project"}, "values": {"host_band_gap_eV": 7.19, "stable_charges": [1, 0, -2], "transition_levels": [{"charges": "+1/0", "above_valence_band_eV": 0.8, "below_conduction_band_eV": 6.38}, {"charges": "0/-2", "above_valence_band_eV": 6.31, "below_conduction_band_eV": 0.88}]}, "ground_state": {"method": "r²SCAN", "program": "our DFT code", "energy_above_hull_meV_per_atom": 8, "magnetic_order": "none"}, "notes_on_the_results": {"notes": ["VASP then ran HSE06 on four of the defect's structures and on the perfect cell, with the atoms held. Those are the states that were stable in r²SCAN or might become so, and the hybrid hasn't tested any other charge. The valence-band top is the perfect cell's highest level, moved by r²SCAN's step from its k-point to the true top, and the gap of 7.2 eV is HSE06's by our DFT code.", "As the Fermi level rises through the gap, the defect's charge goes from +1 to 0, then −2. (+1/0) lies 0.80 eV above the valence-band top and 6.38 eV below the conduction-band bottom. (0/−2) lies 6.31 eV above the valence-band top and 0.88 eV below the conduction-band bottom. It takes more than one electron at once (negative U), and there the charge −1 lies 0.21 eV higher.", "Counting from the valence-band top, the study from r²SCAN's energies, in the same gap, has (+1/0) at 1.75 eV; (0/−2) at 6.30 eV. That study's energy at a charge of +1 isn't plain r²SCAN's, whose self-interaction tends to spread a carrier. The trapped hole's energy is taken from its orbital, as calculated in the same structure without that carrier.", "At a charge of 0, it has 5 O at 2.15 to 2.43 Å, where Al had 5 O at 1.74 to 1.91 Å, and lies 0.6 Å off the site, and one O atom has moved 1.0 Å away from the defect's site. At a charge of +1, with one unpaired electron and 67% of the atoms' spin on one O, it has 6 O at 2.10 to 2.47 Å, where Al had 5 O at 1.74 to 1.91 Å (of which 1 O is now 3.20 Å away), and lies 1.3 Å off the site. At a charge of −2, it has 7 O at 2.22 to 2.66 Å, where Al had 5 O at 1.74 to 1.91 Å, and lies 0.9 Å off the site, and one O atom has moved 1.5 Å away from the defect's site.", "With self-interaction taken out, the study in r²SCAN traps a hole 1.75 eV from the valence-band top, at a charge of +1. Methods can differ by half an eV or more on such a carrier, even on one structure.", "HSE06 often makes so wide a gap too narrow, by a few tenths of an eV or, in the widest, by over 2 eV, so levels may lie further from one edge or both than is given, and one just inside the true gap may be missed."]}, "run_times": {"this_property": ["Our DFT code, r²SCAN single point (22 atoms, 45 k-points): 8 s on 4 vCPUs (AMD EPYC).", "Our DFT code, HSE06 single point (22 atoms, 30 k-points): 32 s on 16 vCPUs (AMD EPYC).", "Our DFT code, r²SCAN single point with band energies (22 atoms, 108 k-points, bands at 4 k-points): 6 s on 16 vCPUs (AMD EPYC).", "Our DFT code, r²SCAN DFPT Γ-point phonons, permittivity and Born charges with their ground state (22 atoms, 45 k-points, further k-points of its own for the field's response): 4 s on one H100 GPU.", "pydefect, finite-size charge corrections, 43 runs: 2 to 5 s each on 4 vCPUs, summing to 1.9 min.", "Its runs, timed or not, include those on the perfect crystal, and the semilocal search for the defect's structures."]}}